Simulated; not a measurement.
{"formula": "Hf2ZrN", "space_group": "Cmmm", "property": "electron–phonon coupling and superconductivity", "method": {"name": "Harmonic phonons and their coupling to the electrons by linear response in r²SCAN, without spin–orbit coupling, and then the isotropic Eliashberg equations, with an assumed μ* of 0.13, the conventional value (arXiv:cond-mat/9604124), which we take at the phonons' root mean square energy", "program": "dft", "known_error": "In our tests on 39 superconductors it gave 0.3 to 5.5 times the measured transition temperature, and typically 1.3 times, on 20 its λ was typically 1.5 times the value inferred from experiment, and a few metals that hardly superconduct, or don't, got transitions of up to 12 K."}, "notes": ["The mesh of phonons stands for a supercell 11 Å wide. The electrons' smearing of 0.4 eV, with which the phonons were calculated, can hide a weak charge-density wave. For the sums over the Fermi surface, the phonons and their coupling were interpolated onto a much denser mesh.", "With an eighth of the points on the mesh for the Fermi surface, λ comes out within 1%. The full mesh's density of states is within 3% of the converged one. The phonons' own mesh wasn't refined. At q = (0.5, 0.5, 0) and q = (0.5, 0.5, 0.5) in the reciprocal axes of the cell that is given, where a distortion would double the primitive cell, the phonons are merely interpolated, so an instability there could be missed.", "A transition temperature of zero means that none was found down to 0.1 K."], "structure": {"cell": {"a": 4.859, "b": 9.08, "c": 3.2}, "sites": [["Hf", "4i", 0, 0.1615, 0], ["Zr", "2c", 0.5, 0, 0.5], ["N", "2d", 0, 0, 0.5]], "relaxed_in": "r²SCAN", "starting_structure": "a calculated one, made by putting other elements into a structure from the Materials Project or the Crystallography Open Database and relaxing it with the learned potential PET-OMat"}, "values": {"electron_phonon_coupling_lambda": 0.3, "lambda_by_the_element_that_moves": {"Hf": 0.16, "Zr": 0.08, "N": 0.05}, "three_lowest_branches_share_of_lambda_percent": 30, "most_strongly_coupled_share_of_the_zone_that_gives_half_of_lambda_percent": 38, "superconducting_temperature_K": 0.0, "superconducting_temperature_at_other_mu_star_K": {"0.10": 0, "0.16": 0}, "superconducting_temperature_anisotropic_K": 0.0, "sommerfeld_coefficient_with_phonon_enhancement_mJ_per_K2_per_mol_of_formula_units": 4.7, "states_of_both_spins_at_fermi_level_per_eV_per_atom": 0.39, "plasma_energy_eV": 3.7, "root_mean_square_fermi_speed_1e6_m_per_s": 0.49, "coupling_weighted_logarithmic_mean_phonon_energy_meV": 21, "coupling_weighted_root_mean_square_phonon_energy_meV": 30, "lambda_times_mean_square_phonon_energy_meV2": 270, "phonon_energy_below_which_half_of_lambda_lies_meV": 19, "highest_phonon_energy_meV": 76}, "ground_state": {"method": "r²SCAN", "program": "dft", "energy_above_hull_meV_per_atom": 6, "magnetic_order": "none"}, "run_times": {"this_property": ["r²SCAN single point (4 atoms, 120 k-points): 5 s on 4 vCPUs (Intel Xeon 6975P-C).", "r²SCAN relaxation, 2 runs (4 atoms): 7 s (540 k-points, 3 steps) and 24 s (3,000 k-points, 4 steps) on 4 vCPUs (AMD EPYC 9R45).", "r²SCAN DFPT electron–phonon coupling with its ground state, Boltzmann resistivity and Eliashberg equations (4 atoms, 648 k-points, 24-point q-mesh, 12,288-point fine k- and q-mesh): 15 min on 60 vCPUs (AMD EPYC).", "Together these used 15 vCPU-hours."]}}